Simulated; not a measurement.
{"property": "core-level binding energies and their shifts (XPS)", "surface": "bare NiSi(010), in the setting Pnma, whose b is the shortest axis", "species": "HNEtMe (ethylmethylamine), adsorbed whole. Its N is bonded to 1 Si of the surface.", "structure_from": "r²SCAN+rVV10 in our DFT code relaxed it, after a search with a learned potential. It's the lowest structure found in which the adsorbate stays whole, and its reactions, which may lead lower, weren't searched for. In that functional it lies at -1.80 eV from the clean slab and the free adsorbate.", "series": ["Core levels after adsorption of the secondary amines on bare NiSi(010), in the setting Pnma, whose b is the shortest axis, changing the alkyl groups", "Core levels after adsorption of HNEtMe on bare silicides and aluminides, changing the compound"], "slab": "The slab was cut from the bulk crystal, with 5 atomic layers. The lowest 2 are held at the bulk's places. Here its cell has 40 Ni, 40 Si, 3 C, N and 9 H in all, on 1.13 nm², which makes 0.89 of the added species per nm². This five-layer slab takes a (1×2) distortion of up to 0.5 Å, which is calculated and not a measured one, and an adsorbate can change it. The clean face is metastable, as a rearranged form of a slab of 80 atoms lies about 0.1 eV lower in r²SCAN+rVV10.", "definition": "A binding energy is the energy that takes one electron out of that atom's core shell, with the other electrons relaxed and the nuclei held, as in the main line of an X-ray photoelectron spectrum (XPS). It counts from the Fermi level. For a shift from a gas, the clean face's work function is added. A shift is this line less the other, so that a positive one is a higher binding energy. Its initial-state part is the change in the depth of the shell's Kohn–Sham level without a hole, and its final-state part is the rest, which is negative where the hole is better screened. Satellites, multiplets and vibrations are left out.", "method": "Plane-wave PAW DFT in VASP 6.6.1, in r²SCAN, RPBE and PBEsol, all on that one structure, with a cutoff of 450 eV, real-space projectors, Gaussian smearing of 0.15 eV, a shifted 3×3 mesh, and the Coulomb kernel cut off across the vacuum. The PAW files are Ni, Si_GW, C, N_GW and H. Each energy is the difference of two self-consistent total energies, with and without the hole (ΔSCF). The hole is spherical and has no spin, and the rest of the core is frozen. The runs have no spin. The electron goes to the Fermi level. Our own classical correction, for a charge and its mirror image with the calculated dipole, takes out the repulsion of the hole's periodic images. Charges are Bader's, from critic2, and count the hole's own. They're only a rough guide to a shift, since a hole makes its atom's basin swell, and the border between two atoms of one element moves easily. So a species' gain of Bader electrons overstates what the hole draws from the slab, most of all where its atom is bonded to the surface. A bond here is a distance within about 0.4 Å of the sum of two covalent radii.", "scale": "The calculation gives only differences, so each functional is made to match one measured line of each element, which no shift depends on: N 1s at 405.52 eV in NH3 gas (as given by Jana and Herbert, 2023); C 1s at 290.84 eV in CH4 gas (as given by Wang and Chong, 2025); Si 2p3/2 at 107.1 eV in SiH4 gas (our estimate from the 107.3 eV that Ozaki et al., 2016 give for Si 2p, which we take for the doublet's centre); Ni 2p3/2 at 852.8 eV from the Fermi level in NiAl (as given by Hsu et al., 1988).", "known_errors": "Our lab check was on faces of metals, clean and with atoms or small molecules. r²SCAN missed 19 measured shifts of the substrate's own top atoms by 0.07 eV on average, or 20% of their mean size (RPBE by 0.06 eV and PBEsol by 0.06 eV), and by 0.1 at most, and had the right sign in 15 of the 15 of 0.2 eV or more. It missed 34 binding energies by 0.20 eV on average, or 0.05% (RPBE by 0.26 eV and PBEsol by 0.27 eV), and by 0.7 at most. In a change of those from one species or surface to another it missed by 0.29 eV, or 23% of the changes' mean size. That met our own marks. It had no case like this one, with such a species on this sort of substrate, so these values' errors may be larger. The scale of Ni is set in a metallic crystal, and carries over to other materials less well. On such scales r²SCAN's binding energies of gases were off from measurements by -0.1 to +0.1 eV for Sn, -1.2 to -0.3 eV for Ti, -1.1 to -0.3 eV for Cr, +0.3 to +0.4 eV for Fe and +0.2 to +0.9 eV for Co (at most 0.3%), and no other element was tested. A distance between such a line and another element's has that error too, and shifts between like compounds should be surer. On the molecules by which we chose the PAW files, r²SCAN's shifts differed on average from those of all-electron PySCF, whose whole core relaxes, by 0.04 eV for N (1%; 8 molecules; 0.02 eV in the final-state part alone), 0.05 eV for C (1%; 10 molecules; 0.03 eV in the final-state part alone), 0.18 eV for Si (7%; 6 molecules; 0.11 eV in the final-state part alone) and 0.08 eV for Ni (8%; 3 molecules; 0.23 eV in the final-state part alone). In tests on Al, Cu or Ru, a line moved by 0.02 eV on average and 0.07 at most with the holes twice as far apart, at the same coverage (6 holes, in PBEsol); by 0.01 eV on average and 0.02 at most with a finer k-mesh (6 holes, in PBEsol); by 0.04 eV on average and 0.14 at most with a cutoff of 600 eV and exact projectors (6 holes, in r²SCAN). At the top of a tall species the holes' distance moved one by 0.11 eV. No thicker slab of a metal was tested. No shift of a surface species from a free molecule was checked against measurements, and such a one also has the error of the face's vacuum level. The lines are for this coverage, and include the field of the species in the other cells. In three PBEsol tests outside metals, a quarter of the coverage moved a line by 0.14 to 0.37 eV, or 14 to 27% of the species' change to the vacuum level. A line also depends on its structure: bonds 0.02 Å shorter moved one molecule's Hf 4f by 0.22 eV.", "substrate": {"about": "Its own lines are of a hole in a supercell of 96 atoms of the bulk crystal, at the slab's calculated lattice. The scales' crystals have lattices of their own, so even a pure metal's line can differ a little from the one that sets its scale.", "binding_energy_eV": {"Ni 2p3/2": {"r²SCAN": 853.74, "RPBE": 853.68, "PBEsol": 853.66}, "Si 2p3/2": {"r²SCAN": 99.57, "RPBE": 99.68, "PBEsol": 99.77}}, "clean_face's_work_function_eV": {"r²SCAN": 4.72, "RPBE": 4.54, "PBEsol": 4.73}, "work_function_with_the_species_in_r²SCAN_eV": 3.63}, "lines": [{"line": "N 1s", "atom": "N1", "which_is": "N in HNEtMe, bonded to H and 2 C, and to Si of the surface", "atoms_like_it_with_itself": 1, "bond_lengths_ang": {"H": [1.03], "C": [1.48, 1.5], "surface Si": [1.95]}, "height_over_the_clean_face's_outermost_heavy_atom_ang": 1.8, "binding_energy_eV": {"r²SCAN": 400.91, "RPBE": 400.9, "PBEsol": 400.92}, "shifts": [{"from": "free HNEtMe's N bonded to H and 2 C", "eV": {"r²SCAN": 0.99, "RPBE": 0.82, "PBEsol": 0.91}, "initial-state_part_in_r²SCAN_eV": 3.84, "final-state_part_in_r²SCAN_eV": -2.85}], "in_r²SCAN": {"bader_charge_without_and_with_the_hole_e": [-1.38, -1.32], "species'_gain_of_bader_electrons_with_the_hole": 0.37, "correction_for_the_hole's_images_already_included_eV": -0.03}}, {"line": "C 1s", "atom": "C2", "which_is": "C in HNEtMe, bonded to 2 H, N and C", "atoms_like_it_with_itself": 1, "bond_lengths_ang": {"H": [1.09, 1.09], "N": [1.5], "C": [1.51]}, "height_over_the_clean_face's_outermost_heavy_atom_ang": 2.4, "binding_energy_eV": {"r²SCAN": 286.36, "RPBE": 286.34, "PBEsol": 286.3}, "shifts": [{"from": "free HNEtMe's C bonded to 2 H, N and C", "eV": {"r²SCAN": -0.24, "RPBE": -0.39, "PBEsol": -0.34}, "initial-state_part_in_r²SCAN_eV": 2.03, "final-state_part_in_r²SCAN_eV": -2.27}], "in_r²SCAN": {"bader_charge_without_and_with_the_hole_e": [0.32, -0.81], "species'_gain_of_bader_electrons_with_the_hole": 0.33, "correction_for_the_hole's_images_already_included_eV": -0.06}}, {"line": "C 1s", "atom": "C3", "which_is": "C in HNEtMe, bonded to 3 H and N", "atoms_like_it_with_itself": 1, "bond_lengths_ang": {"H": [1.09, 1.09, 1.09], "N": [1.48]}, "height_over_the_clean_face's_outermost_heavy_atom_ang": 2.7, "binding_energy_eV": {"r²SCAN": 286.43, "RPBE": 286.4, "PBEsol": 286.32}, "shifts": [{"from": "free HNEtMe's C bonded to 3 H and N", "eV": {"r²SCAN": -0.16, "RPBE": -0.32, "PBEsol": -0.27}, "initial-state_part_in_r²SCAN_eV": 2.12, "final-state_part_in_r²SCAN_eV": -2.28}], "in_r²SCAN": {"bader_charge_without_and_with_the_hole_e": [0.23, -0.82], "species'_gain_of_bader_electrons_with_the_hole": 0.36, "correction_for_the_hole's_images_already_included_eV": -0.06}}, {"line": "C 1s", "atom": "C4", "which_is": "C in HNEtMe, bonded to 3 H and C", "atoms_like_it_with_itself": 1, "bond_lengths_ang": {"H": [1.09, 1.09, 1.09], "C": [1.51]}, "height_over_the_clean_face's_outermost_heavy_atom_ang": 3.7, "doubt": "With a hole in every cell the work function is under 2 eV, so the species probably draws too many electrons. In one such test, putting the holes twice as far apart cut those by 30%, and the line by 0.11 eV.", "binding_energy_eV": {"r²SCAN": 285.86, "RPBE": 285.87, "PBEsol": 285.8}, "shifts": [{"from": "free HNEtMe's C bonded to 3 H and C", "eV": {"r²SCAN": -0.01, "RPBE": -0.15, "PBEsol": -0.09}, "initial-state_part_in_r²SCAN_eV": 1.7, "final-state_part_in_r²SCAN_eV": -1.71}], "in_r²SCAN": {"bader_charge_without_and_with_the_hole_e": [0.04, -1.13], "species'_gain_of_bader_electrons_with_the_hole": 0.37, "correction_for_the_hole's_images_already_included_eV": -0.15}}, {"line": "Si 2p3/2", "atom": "Si5", "which_is": "surface Si bonded to 4 Ni and Si, and to N of the species", "atoms_like_it_with_itself": 1, "bond_lengths_ang": {"Ni": [2.24, 2.34, 2.37, 2.41], "Si": [2.47], "species N": [1.95]}, "height_over_the_clean_face's_outermost_heavy_atom_ang": 0.0, "binding_energy_eV": {"r²SCAN": 99.81, "RPBE": 99.88, "PBEsol": 99.97}, "shifts": [{"from": "the substrate's own line", "eV": {"r²SCAN": 0.24, "RPBE": 0.2, "PBEsol": 0.21}, "initial-state_part_in_r²SCAN_eV": 0.15, "final-state_part_in_r²SCAN_eV": 0.09}], "in_r²SCAN": {"bader_charge_without_and_with_the_hole_e": [0.74, 0.0], "correction_for_the_hole's_images_already_included_eV": 0.0}}], "agreement_of_the_functionals": {"shifts_whose_sign_they_agree_on": 4, "shifts_whose_sign_they_disagree_on": 0, "other_shifts_within_0.1_eV_of_zero_in_one_or_more": 1, "their_mean_span": "0.13 eV, or 40% of the shifts' mean size"}, "clean_face's_top_atoms'_binding_energies_in_r²SCAN_eV": ["Si bonded to 4 Ni and Si, 0.0 Å deep: 98.99", "Si bonded to 5 Ni, 0.0 Å deep: 99.49", "Si bonded to 6 Ni and Si, 1.7 Å deep: 99.35"], "structure": {"about": "In Å, with z along the outward normal. The atoms with lines are numbered, and the rest of the species and the slab's nearest atoms follow.", "cell_ang": [[10.179, 0.0, 0.0], [0.0, 11.095, 0.0], [0.0, 0.0, 22.0]], "atoms": ["N1 0.00 0.00 0.00", "C2 1.29 0.42 0.62", "C3 -1.17 0.32 0.86", "C4 1.65 -0.37 1.87", "Si5 -0.26 0.73 -1.79", "H 2.65 -0.08 2.19", "H 1.66 -1.44 1.66", "H 0.96 -0.17 2.70", "H 1.22 1.49 0.81", "H 2.07 0.28 -0.14", "H 0.04 -1.02 -0.15", "H -1.22 1.40 0.97", "H -2.07 -0.04 0.37", "H -1.06 -0.16 1.83", "Ni -1.95 2.19 -1.87", "Ni -1.83 -0.33 -3.17", "Ni 0.63 2.92 -1.95", "Ni 0.72 -0.93 -3.24", "Si 1.65 1.27 -3.25", "Ni 3.16 2.16 -1.85", "Si 2.31 -2.01 -1.82", "Si -2.78 -1.97 -1.76", "Ni 0.60 -3.41 -1.85", "Si -0.95 3.18 -3.54", "Si 4.86 0.73 -1.78", "Si -0.21 0.20 -5.03", "Ni 3.27 -0.34 -3.21", "Si -3.45 1.30 -3.29"]}, "run_times": ["the ground state of a slab in VASP, in PBEsol and then RPBE and then r²SCAN (93 atoms): 1,766 s on 16 vCPUs (AMD EPYC).", "a core hole of a slab in VASP, in PBEsol and then RPBE and then r²SCAN, 5 runs (93 atoms): 1,245 to 2,543 s each on 16 vCPUs (AMD EPYC)."]}